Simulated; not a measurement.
{"formula": "Li2AuSn", "space_group": "F-43m", "property": "orbital make-up of the electronic states", "method": {"name": "r²SCAN, with Löwdin's projections of the states", "program": "our DFT code", "known_error": "In our tests on 61 crystals, our DFT code and VASP agreed within 0.05 eV on a centre and 1 point on a share nine times in ten, but another choice of orbitals often changes a share by 10 to 60% of itself, and typically moves a centre by 0.1 eV, or by 0.3 for an early metal's d and 0.7 for a metal's p."}, "notes": ["Our DFT code projects the states on free atoms' orbitals, made orthogonal by Löwdin's method, and our own script averages over energy, so counts and shares are approximate.", "A shell's centre is the mean energy of the middle 80% of its filled states, over all its element's atoms, and its marks are the means around their 10% and 90% points. Its count includes its share of the bonds, so a formally empty shell has one too.", "Energies are from the Fermi level, and states are counted down to −12 eV, or −17 for Sn 5s and Sn 5p. A shell may have gaps between its marks, so its centre is a mean and needn't be a level. Weight in a distant band can pull a mark far out, and the centre too.", "Densities of states are of both spins, and are converged to about 5%, except beside narrow peaks and in dips. Those at the Fermi level are averaged over about 0.1 eV, so beside a steep edge they take in its tail.", "The rest of the states lies in shells that aren't named, such as most elements' outer s, or in no orbital, as between the atoms. Most metals' empty p shells aren't projected on, so their neighbours' counts and shares take in part of that weight.", "These states are calculated without spin–orbit coupling, which would split Au 5d and Sn 5p."], "values": {"filled_shells": {"Au 5d": {"electrons_per_atom": 9.7, "centre_eV": -4.94, "lower_mark_eV": -5.6, "upper_mark_eV": -3.8}, "Sn 5s": {"electrons_per_atom": 1.5, "centre_eV": -7.66, "lower_mark_eV": -9.2, "upper_mark_eV": -2.6}, "Sn 5p": {"electrons_per_atom": 3.6, "centre_eV": -2.74, "lower_mark_eV": -5.6, "upper_mark_eV": -0.5}}, "states_at_the_fermi_level_per_eV_per_atom": 0.24, "mean_states_per_eV_per_atom_in_ranges_from_the_fermi_level": {"−1.5 to 0 eV": 0.31, "−0.3 to 0 eV": 0.26, "0 to 0.3 eV": 0.24, "0 to 1.5 eV": 0.15}, "shares_at_the_fermi_level_percent": {"Sn 5p": 66, "Au 5d": 10, "Sn 5s": 4, "the rest": 20}, "states_at_the_fermi_level_per_eV_per_atom_of_its_element": {"Au 5d": 0.097, "Sn 5s": 0.034, "Sn 5p": 0.65}}, "structure": {"cell": {"a": 6.478}, "sites": [["Li", "4a", 0, 0, 0], ["Li", "4c", 0.25, 0.25, 0.25], ["Au", "4b", 0.5, 0.5, 0.5], ["Sn", "4d", 0.75, 0.75, 0.75]], "relaxed_in": "r²SCAN", "starting_structure": "a measured one from the Crystallography Open Database"}, "ground_state": {"method": "r²SCAN", "program": "our DFT code", "energy_above_hull_meV_per_atom": 0, "magnetic_order": "none"}, "notes_on_the_results": {"notes": ["Within 1.5 eV of the Fermi level the density of states, per eV and atom and averaged over about 0.1 eV, is highest (0.37) at the lower end of that range. Within 1.5 eV of the Fermi level it is lowest (0.059) at the upper end of that range."]}, "run_times": {"this_property": ["Our DFT code, r²SCAN single point with density of states (4 atoms, 10×10×10 k-mesh, 18×18×18 k-mesh for the density of states): 13 s on 4 vCPUs (AMD EPYC)."]}}